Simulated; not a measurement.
{"formula": "C6H6N4O2", "space_group": "P-1", "property": "band gap", "method": {"name": "HSE06, without phonons or spin–orbit coupling, but for the values that name the coupling", "program": "dft", "known_error": ""}, "notes": ["Coordinates of k are in the reciprocal axes of the conventional cell."], "values": {"band_gap_eV": 3.87, "gap_type": "indirect", "valence_top_at": "zone-boundary point k = (0.5, 0.5, 0.5)", "conduction_bottom_at": "zone-boundary point k = (0, 0.5, 0)", "least_direct_gap_eV": 3.97, "least_direct_gap_at": "Γ", "band_gap_with_spin_orbit_eV": 3.87}, "structure": {"cell": {"a": 4.983, "b": 7.008, "c": 9.858, "alpha": 71.62, "beta": 80.42, "gamma": 80.26}, "sites": [["C", "2i", 0.0041, 0.3152, 0.2079], ["C", "2i", 0.0366, 0.062, 0.7492], ["C", "2i", 0.0824, 0.0907, 0.2738], ["C", "2i", 0.1913, 0.7014, 0.4253], ["C", "2i", 0.2245, 0.0226, 0.8618], ["C", "2i", 0.3216, 0.8516, 0.4426], ["H", "2i", 0.1755, 0.5698, 0.0892], ["H", "2i", 0.2279, 0.5451, 0.4912], ["H", "2i", 0.2809, 0.3236, 0.7986], ["H", "2i", 0.4069, 0.3505, 0.1353], ["H", "2i", 0.4683, 0.8163, 0.5198], ["H", "2i", 0.4671, 0.1651, 0.9359], ["O", "2i", 0.2345, 0.6087, 0.7684], ["O", "2i", 0.2684, 0.8504, 0.9483], ["N", "2i", 0.0174, 0.7446, 0.3287], ["N", "2i", 0.2098, 0.4174, 0.1329], ["N", "2i", 0.2658, 0.045, 0.3678], ["N", "2i", 0.3373, 0.1806, 0.8618]], "relaxed_in": "r²SCAN+rVV10", "starting_structure": "a measured one from the Crystallography Open Database"}, "ground_state": {"method": "r²SCAN+rVV10", "program": "dft", "energy_above_hull_meV_per_atom": 176, "band_gap_eV": 2.66, "magnetic_order": "none"}, "notes_on_the_results": {"notes": ["Spin–orbit coupling doesn't change the gap in r²SCAN on this structure, and so is taken not to change HSE06's."]}, "run_times": {"this_property": ["HSE06 single point with band energies (36 atoms, 32 k-points, bands at 6 k-points): 32 s on 16 vCPUs (AMD EPYC).", "r²SCAN single point, 2 runs (36 atoms): 4 s (32 k-points) and 11 s (140 k-points) on 16 vCPUs (AMD EPYC).", "r²SCAN single point with band energies, 2 runs (36 atoms, 32 k-points): 12 s (bands at 37 k-points) and 17 s (bands at 142 k-points) on 16 vCPUs (AMD EPYC).", "r²SCAN+SOC single point with band energies (36 atoms, 32 k-points, with a search for the band edges over many further k-points): 13 s on 16 vCPUs (AMD EPYC).", "Together these used 24 vCPU-minutes.", "Of these, the runs added for a study of the band edges with spin–orbit coupling (methods run: r²SCAN, r²SCAN+SOC) used 15 vCPU-minutes.", "A calculation may also rest on runs that weren't added for it."]}}